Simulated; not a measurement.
{"formula": "Mg2Te2O7", "space_group": "Cm", "property": "point defect", "of": {"defect": "C on O's site", "site": ["O", "2a", 0.0524, 0, 0.3054]}, "method": {"name": "r²SCAN supercell at one k-point, searched from several starting structures in PBEsol, corrected for its size, and set against HSE06's band edges", "program": "VASP 6.6.1, with our DFT code for the band edges and the permittivity, and pydefect 0.10.1 for the correction", "known_error": "Twenty-four acceptors' levels were 0.26 eV from measured ones on average, and mostly too deep; formation energies were 0.5 eV off for Schottky and Frenkel pairs, nearly all in halides, and a like calculation of neutral oxygen vacancies was 0.8 eV off."}, "notes": ["The remaining notes are on the crystal's structure and ground state.", "The gap in r²SCAN is typically 20 to 30% too narrow, by our tests."], "caution": "Some of these results are doubtful; see the notes after them.", "values": {"stable_charges": null, "transition_levels": null, "formation_energy_with_fermi_level_at_valence_band_top_eV": null, "formation_energy_with_fermi_level_in_mid_gap_eV": null}, "structure": {"cell": {"a": 6.773, "b": 8.132, "c": 5.298, "beta": 96.07}, "sites": [["Mg", "4b", 0, 0.1984, 0], ["Te", "2a", 0.2654, 0, 0.567], ["Te", "2a", 0.7218, 0, 0.371], ["O", "2a", 0.0524, 0, 0.3054], ["O", "2a", 0.0801, 0, 0.8094], ["O", "2a", 0.4293, 0, 0.2801], ["O", "4b", 0.2349, 0.3285, 0.1356], ["O", "4b", 0.386, 0.1922, 0.6793]], "relaxed_in": "r²SCAN", "starting_structure": "a calculated one from the Alexandria database"}, "ground_state": {"method": "r²SCAN", "program": "our DFT code", "energy_above_hull_meV_per_atom": 59, "magnetic_order": "none"}, "notes_on_the_results": {"notes": ["Charges from +4 to −2 were calculated, in a supercell of 66 atoms whose images lie 9.7 Å apart. There, at one mean-value k-point, away from Γ, VASP relaxed 26 defect structures with PBEsol, and then, with r²SCAN, the best at each charge that the defect held. A relaxation stops, often at its first step in the second functional, once it is predicted to gain under 4 meV more in the first or 8 meV in the second, and that gain is counted. One that runs out of steps may have up to 50 meV left. The size correction (after Kumagai and Oba) uses a static permittivity of 6.9 to 15.8 by axis. Of three sites it is on the one that is lowest at a charge of −2, by 0.39 and 0.63 eV in PBEsol. Its other charges were started only there, and on another site its levels may differ. Of the five sites that O has, only three were calculated.", "The band edges are HSE06's, by our DFT code, 4.5 eV apart. Aligned by the mean electrostatic potential, HSE06's valence-band top lies 0.63 eV below r²SCAN's, and its conduction-band bottom 0.38 eV above r²SCAN's, whose gap is 3.48 eV with the supercell's settings. These values leave out spin–orbit coupling, which hardly changes the ground state's gap. Unless it is said below, a deep level stays put while those edges move, so its depth changes by that edge's shift.", "The defect's levels aren't settled, since at a charge of −1 and −2 the whole cell rearranged. Started from the same rearrangement, the perfect supercell gains nothing that matters in PBEsol, so the rearrangement is the defect's own, and reaches too far for this cell.", "The study goes on without counting those runs of the defect, so none of the numbers below is settled. As the Fermi level rises through the gap, the defect's charge goes from +4 to +1, then 0. (+4/+1) lies 1.91 eV above the valence-band top and 2.58 eV below the conduction-band bottom. It takes more than one electron at once (negative U), and there the charge +3 lies 0.19 eV higher and +2 lies 0.44 eV higher. (+1/0) lies 2.61 eV above the valence-band top and 1.88 eV below the conduction-band bottom.", "At a charge of 0, it has 2 O at 1.30 Å, where O had 2 Te at 1.89 to 2.30 Å and 2 Mg at 2.29 Å (of which 2 Mg are now 3.64 to 4.87 Å away and 2 Te are now 2.61 to 2.73 Å away), and lies 2.3 Å off the site, and 2 O atoms have moved 0.7 to 0.9 Å off their sites. At a charge of +1, with one unpaired electron and 69% of the atoms' spin on one C and two O, it has 2 O at 1.22 to 1.26 Å, where O had 2 Te at 1.89 to 2.30 Å and 2 Mg at 2.29 Å (of which 2 Mg are now 4.18 to 4.76 Å away and 2 Te are now 2.61 to 2.79 Å away), and lies 2.4 Å off the site, and one O atom has moved 1.2 Å off its site. At a charge of +4, it has 2 O at 1.16 to 1.18 Å, where O had 2 Te at 1.89 to 2.30 Å and 2 Mg at 2.29 Å (of which 2 Mg are now 2.98 to 3.01 Å away and 2 Te are now 2.96 to 4.12 Å away), and lies 1.9 Å off the site, and 2 Mg atoms have moved 0.8 to 0.9 Å away from the defect's site.", "Formation energy, not settled: 5.21 eV with the Fermi level in mid-gap (−2.76 eV at the valence-band top and 5.58 eV at the conduction-band bottom), with chemical potentials, counted from the elements at 0 K, of −2.73 eV for C and −0.98 eV for O, in equilibrium with solid MgTeO₄ from the Materials Project, solid Mg₃TeO₆ from the Materials Project, solid Mg₂Te₃O₈ from the Materials Project and solid MgCO₃ from the Materials Project. By these energies the crystal can't form from O₂ at 1000 K and 1 bar (−1.10 eV for O), so, of the growths that its competing phases allow, the one that needs the least of that gas is taken, whether or not it is the best. Where the energy is below zero, the defect would form until it had moved the Fermi level. These energies put the crystal 59 meV per atom above its competing phases of other formulas, so it is taken as level with them, which narrows the chemical potentials' range or fixes them.", "At a charge of +4 the defect can capture an electron from the conduction-band bottom, which frees 2.39 eV. Its luminescence isn't settled, since the run at a charge of +3 with the atoms held didn't finish. This capture is at the level (+4/+3), 2.10 eV above the valence-band top and 2.39 eV below the conduction-band bottom. That isn't among the levels above, since the state at a charge of +3 misses being stable by 0.19 eV where it comes nearest. In that state, with one unpaired electron and 88% of the atoms' spin on three O and one Te, it has 2 O at 1.17 Å, where O had 2 Te at 1.89 to 2.30 Å and 2 Mg at 2.29 Å (of which 2 Mg are now 2.97 to 3.00 Å away and 2 Te are now 2.91 to 4.09 Å away), and lies 1.9 Å off the site, and 2 O atoms have moved 0.9 to 1.0 Å off their sites.", "At a charge of +4, +3, −1 and −2 at least one starting structure didn't settle, or rearranged the whole cell, and is left out.", "These further numbers aren't settled. States at a charge of −1 and −2 aren't counted, since the whole cell rearranged. If they are counted, then by r²SCAN's own states, at +4, +3, +2, +1, 0, −1 and −2, (+1/−2) lies 2.21 eV below the conduction-band bottom, and the uncounted state at a charge of −1 misses being stable by 1.69 eV.", "At a charge of 0 and +1 it has moved so far that it is really an interstitial beside a vacancy. Only the nearest neighbours are listed, so longer bonds may be left out."]}, "run_times": {"this_property": ["Our DFT code, r²SCAN single point (11 atoms, 75 k-points): 12 s on 4 vCPUs (Intel Xeon).", "Our DFT code, HSE06 single point with band energies (11 atoms, 42 k-points, bands at 1 k-point): 25 s on 16 vCPUs (AMD EPYC).", "Our DFT code, r²SCAN single point with band energies (11 atoms, 144 k-points, bands at 4 k-points): 15 s on 4 vCPUs (Intel Xeon).", "Our DFT code, r²SCAN DFPT Γ-point phonons, permittivity and Born charges with their ground state (11 atoms, 75 k-points, further k-points of its own for the field's response): 18 s on 16 vCPUs (AMD EPYC).", "pydefect, finite-size charge corrections, 31 runs: 2 to 3 s each on 4 vCPUs, summing to 74 s.", "Its runs, timed or not, include those on the perfect crystal, and any on an element, but not those behind its hull of competing phases."]}}